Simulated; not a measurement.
{"property": "adsorption energy", "adsorbate": "Cl", "adsorbate_name": "chlorine atom", "adsorbate_formula": "Cl", "surface": "bare Au(111)", "series": ["Adsorption of single atoms on bare Au(111), changing the element", "Adsorption of Cl on the close-packed faces of bare metals, changing the metal"], "definition": "The energy of the slab with one adsorbate, less those of the relaxed clean slab and the free adsorbate, so that a negative one means binding. It has no zero-point, thermal or spin–orbit term.", "method": "Plane-wave PAW DFT, with a dipole correction and Gaussian smearing of 0.2 eV, extrapolated to none. r²SCAN+rVV10 relaxed the slabs at a cutoff of 570 eV with a shifted 2×2 mesh, and their energies are single points with a shifted 4×4 mesh. rev-vdW-DF2, vdW-DF2 and RPBE each relaxed the lowest structure and its references again, with no search of its own (so a looser form may be lower in it) and with the slab scaled to its own lattice, at 510 eV (570 for vdW-DF2). The free adsorbate is in a box, at Γ with 0.01 eV of smearing. The DFT code's cutoffs are the middle of a smooth edge, and its single points have its search for lower electronic states. The slab's runs have no spin, and that with the adsorbate was tested for a magnetic state.", "slab": "The slab was cut from the bulk crystal, with 4 atomic layers. The lowest 2 are held at the bulk's places. Its cell has 64 Au, and one adsorbate on one side, which is 0.86 per nm².", "search": "The learned potential PET-MAD with D3 and another learned potential proposed poses from 128 starts and 8 further moves. DFT took a few steps in 5 trials, and went on to relax 3. The search didn't look for reactions with the surface or for sites beneath it, which may lie lower. Starts were put in contact, so a barrier may lie between the gas and a structure here.", "known_errors": "Against 21 measured energies of atoms, CH₃, CO and NO on late transition metals, most at a higher coverage than ours, r²SCAN+rVV10 failed our check. It missed them by 0.55 eV on average (23% of their mean), always binding too strongly, and changes between like cases by 0.14 eV (38%). The other methods' errors in the energies were 20% in rev-vdW-DF2, 8% in vdW-DF2 and 8% in RPBE. For CO and NO alone r²SCAN+rVV10's error was 51%, and it put CO on another site on 4 of 5 metals where it is measured on top. None of those adsorbates had Cl. Against the RPA on its own structures, on Cu, Ru, Mo and TiN, r²SCAN+rVV10 bound molecules more strongly by 0.42 eV on average (44%, in 38 cases), and atoms and radicals by 0.45 eV (12%, in 17). rev-vdW-DF2 did so by 21% and 13%. In 70 random cases, two searches that were at least as thorough as this one differed by over 0.05 eV in five (by up to 1.2 eV, or about 50%), and in a sixth only one of them found a minimum with the molecule whole. So a lower structure is missed in a few per cent or more. In 25 cases, 1.3 to 2 times the area moved the energy by 0.02 eV on average (1%), and 0.19 at most. On ten metallic faces two more held layers moved CO's and O's energies by 0.06 eV on average (2%), and by 0.13 at most.", "notes": ["The slab lacks the real face's herringbone reconstruction."], "adsorption_energy_eV": {"r²SCAN+rVV10": -2.69, "rev-vdW-DF2": -2.57, "vdW-DF2": -2.38, "RPBE": -2.11}, "the_same_from_half_of_Cl2_eV": {"r²SCAN+rVV10": -1.38, "rev-vdW-DF2": -1.15, "vdW-DF2": -1.24, "RPBE": -0.81}, "in_r²SCAN+rVV10": {"geometry": {"about": "A bond here is a distance within 0.4 Å of the sum of two covalent radii, or 0.3 Å with H.", "binding": "It is bonded to 3 Au of the surface, in a hollow with no atom of the next layer beneath it.", "bonds_to_the_surface": {"adsorbate Cl to surface Au": {"ang": [2.64, 2.64, 2.64], "bond_index_ICOBI": [0.15, 0.15, 0.16]}}, "height_of_its_lowest_Cl_over_the_outermost_Au_ang": 1.89, "largest_move_in_the_slab_but_for_H_ang": {"Au": 0.17}, "shortest_distance_to_its_periodic_images_ang": 11.6}, "parts_of_the_energy_eV": {"straining_the_slab": 0.2, "joining_the_two_in_those_shapes": -2.89}, "rVV10's_term_within_the_whole_eV": -0.2, "bader_charges_e": {"net_on_the_adsorbate's_atoms": -0.43, "at_its_closest_bonds_before_and_after": {"surface Au": [-0.03, 0.08]}}, "work_function_clean_and_covered_eV": [5.26, 5.41], "d_band_centre_of_the_clean_site_from_the_fermi_level_eV": {"Au": -3.66}, "moments_muB": {"free_adsorbate": 1.0, "clean_slab": 0.0, "slab_with_the_adsorbate": 0.0, "of_which_on_the_adsorbate_by_hirshfeld": 0.0}, "vibrations": {"about": "Harmonic and unscaled. The slab is fixed but for atoms bonded to the adsorbate (unless 6.5 or more times as heavy as their partner), so some modes are partly the slab's. The zero-point change is with all of it fixed. The adsorbed list has only modes with over 12% of their kinetic energy on the adsorbate. Modes against the surface are rough, and those under 100 cm⁻¹ aren't listed.", "adsorbed_per_cm": [203], "change_of_zero_point_energy_on_adsorption_eV": 0.02}, "other_relaxed_structures": [{"binding": "It is bonded to 3 Au of the surface, in a hollow with an atom of the next layer beneath it.", "closest_bonds": ["adsorbate Cl to surface Au, 2.67 Å", "adsorbate Cl to surface Au, 2.68 Å"], "energy_from_the_same_zero_eV": -2.63}], "structure": {"about": "In Å, from the slab's nearest atom, with z along the outward normal.", "cell_ang": [[11.597, 0.0, 0.0], [-5.799, 10.044, 0.0], [0.0, 0.0, 24.0]], "adsorbate": ["Cl 0.00 1.84 1.90"], "nearest_atoms_of_the_slab": ["Au 0.00 0.00 0.00", "Au 1.59 2.76 0.00", "Au -1.59 2.75 0.00", "Au -2.93 0.14 -0.03", "Au 0.01 5.23 -0.03", "Au 2.95 0.14 -0.03", "Au -1.41 0.99 -2.34", "Au 0.03 3.49 -2.34", "Au 1.46 0.99 -2.34", "Au -4.39 2.67 0.02"]}}, "as_the_other_functionals_relaxed_it": {"rev-vdW-DF2": {"lattice_longer_by_percent": 0.8, "bond_from_its_Cl_to_Au_ang": 2.66}, "vdW-DF2": {"lattice_longer_by_percent": 6.2, "bond_from_its_Cl_to_Au_ang": 2.73}, "RPBE": {"lattice_longer_by_percent": 2.4, "bond_from_its_Cl_to_Au_ang": 2.7}}, "orbital_levels_from_the_vacuum_eV": {"about": "An empty level within 1.2 eV of the vacuum is left out.", "r²SCAN+rVV10": {"free_adsorbate": {"highest_filled": -8.41, "lowest_empty": -7.13}}}, "runs_below": "They are those on the slab with its adsorbate, and any that ran out of memory. The references' had like inputs, and are left out with their warnings. The first steps were stopped after six on purpose, which the DFT code can call a failure.", "run_times": ["relaxations with a learned potential, and not DFT (65 atoms): 5 s on one shared H100.", "search for poses with the learned potential PET-MAD-S 1.6.0 and D3 (65 atoms): 388 s on 16 vCPUs (Intel Xeon).", "r²SCAN+rVV10 first steps from several poses in the DFT code, 2 runs (65 atoms): 306 to 1,265 s each on 8 vCPUs (AMD EPYC, Intel Xeon).", "r²SCAN+rVV10 relaxation (65 atoms): 317 s on 8 vCPUs (AMD EPYC).", "r²SCAN+rVV10 forces at displaced structures, for vibrations, in the DFT code (65 atoms): 2,337 s on 8 vCPUs (AMD EPYC).", "r²SCAN+rVV10 single point (65 atoms): 451 s on 32 vCPUs (AMD EPYC).", "r²SCAN+rVV10 single point (65 atoms): 267 s on 16 vCPUs (AMD EPYC).", "rev-vdW-DF2 relaxation (65 atoms): 108 s on 8 vCPUs (AMD EPYC).", "rev-vdW-DF2 single point (65 atoms): 109 s on 16 vCPUs (AMD EPYC).", "vdW-DF2 relaxation (65 atoms): 223 s on 8 vCPUs (AMD EPYC).", "vdW-DF2 single point (65 atoms): 96 s on 16 vCPUs (AMD EPYC).", "RPBE relaxation (65 atoms): 95 s on 8 vCPUs (AMD EPYC).", "RPBE single point (65 atoms): 93 s on 16 vCPUs (AMD EPYC)."]}